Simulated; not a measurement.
{"formula": "Pb3TiO5", "space_group": "P2_1", "property": "orbital make-up of the electronic states", "method": {"name": "r²SCAN, with Löwdin's projections of the states", "program": "our DFT code", "known_error": "In our tests on 61 crystals, our DFT code and VASP agreed within 0.05 eV on a centre and 1 point on a share nine times in ten, but another choice of orbitals often changes a share by 10 to 60% of itself, and typically moves a centre by 0.1 eV, or by 0.3 for an early metal's d and 0.7 for a metal's p."}, "notes": ["Our DFT code projects the states on free atoms' orbitals, made orthogonal by Löwdin's method, and our own script averages over energy, so counts and shares are approximate.", "A shell's centre is the mean energy of the middle 80% of its filled states, over all its element's atoms, and its marks are the means around their 10% and 90% points. Its count includes its share of the bonds, so a formally empty shell has one too.", "What a shell has below the lowest energy that is counted, as in the 2s bands of N, O and F, is left out, so its count can be short.", "Energies are from the valence-band top, and states are counted down to −12 eV, or −17 for Pb 6s. A shell may have gaps between its marks, so its centre is a mean and needn't be a level. Weight in a distant band can pull a mark far out, and the centre too.", "The shares of the highest filled and the lowest empty state are means over any states that are degenerate with them. Those within 0.3 eV can differ, since a flatter band nearby can outweigh that state.", "The rest of the states lies in shells that aren't named, such as most elements' outer s, or in no orbital, as between the atoms. Most metals' empty p shells aren't projected on, so their neighbours' counts and shares take in part of that weight.", "These states are calculated without spin–orbit coupling, which would split Pb 6p.", "The remaining notes are on the crystal's structure and ground state.", "In a wide-gap oxide of Ti, V, Nb, Ta, Mo or W, the gap in r²SCAN is typically 0 to 15% below the measured edge of absorption, by our tests.", "With spin–orbit coupling a gap in r²SCAN is usually too narrow, so it needn't be nearer the real one than the gap without."], "values": {"filled_shells": {"Pb 6s": {"electrons_per_atom": 1.7, "centre_eV": -5.72, "lower_mark_eV": -7.5, "upper_mark_eV": -0.7}, "Pb 6p": {"electrons_per_atom": 1.1, "centre_eV": -2.72, "lower_mark_eV": -4.6, "upper_mark_eV": -0.7}, "Ti 3d": {"electrons_per_atom": 2.1, "centre_eV": -2.9, "lower_mark_eV": -4.5, "upper_mark_eV": -1.5}, "O 2p": {"electrons_per_atom": 4.9, "centre_eV": -2.37, "lower_mark_eV": -4.7, "upper_mark_eV": -0.9}}, "shares_within_0.3_eV_of_the_valence_band_top_percent": {"O 2p": 61, "Pb 6s": 22, "Pb 6p": 13, "Ti 3d": 2, "the rest": 2}, "shares_within_0.3_eV_of_the_conduction_band_bottom_percent": {"Pb 6p": 65, "O 2p": 10, "Ti 3d": 8, "Pb 6s": 2, "the rest": 14}, "shares_of_the_highest_filled_state_percent": {"O 2p": 59, "Pb 6s": 26, "Pb 6p": 13, "Ti 3d": 1, "the rest": 1}, "shares_of_the_lowest_empty_state_percent": {"Pb 6p": 69, "O 2p": 9, "Ti 3d": 6, "the rest": 15}}, "structure": {"cell": {"a": 5.46, "b": 10.558, "c": 5.651, "beta": 93.64}, "sites": [["Pb", "2a", 0.022, 0, 0.0097], ["Pb", "2a", 0.0094, 0.2711, 0.5023], ["Pb", "2a", 0.4728, 0.5168, 0.5487], ["Ti", "2a", 0.4714, 0.2794, 0.0465], ["O", "2a", 0.1435, 0.9558, 0.3947], ["O", "2a", 0.2014, 0.8154, 0.9012], ["O", "2a", 0.3267, 0.36, 0.7862], ["O", "2a", 0.3192, 0.3473, 0.2959], ["O", "2a", 0.4117, 0.1118, 0.0398]], "relaxed_in": "r²SCAN", "starting_structure": "a calculated one from the Open Quantum Materials Database"}, "ground_state": {"method": "r²SCAN", "program": "our DFT code", "energy_above_hull_meV_per_atom": 32, "magnetic_order": "none"}, "run_times": {"this_property": ["Our DFT code, r²SCAN single point with density of states (18 atoms, 75 k-points, 600-point k-mesh for the density of states): 1.9 min on 16 vCPUs (AMD EPYC)."]}}